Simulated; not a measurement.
{"material": "amorphous Al₇₈Y₂₂ oxide", "nominal_atomic_percent": {"Al": 31.2, "O": 60.0, "Y": 8.8}, "how_its_cells_were_made": "The learned potential PET-MAD-S 1.6 cooled 6 melts of about 100 atoms (starting temperature 3400 to 4100 K) at 76 to 90 K/ps, with its pressure corrected to DFT's, to 45% of their starting temperature, and then to 300 K in a few ps. VASP, in r²SCAN+rVV10 without spin, then relaxed each glass's atoms and volume at 0 K. Springs kept the hot anions from pairing. So fast a quench leaves more disorder than a real glass has, and the composition may really crystallise or unmix.", "cell": "Number 6 of 6. One cell's values scatter about the glass's.", "atoms_in_the_cell": {"Al": 31, "O": 60, "Y": 9}, "structure": {"method": "A learned potential's quench, last relaxed in r²SCAN+rVV10 by our DFT code.", "cubic_cell_side_angstrom": 10.533, "positions_angstrom": {"Al": [[8.16, 4.5, 2.25], [0.24, 3.72, 6.85], [3.43, 4.05, 0.37], [0.35, 7.67, 2.83], [8.74, 8.76, 8.44], [2.13, 6.1, 9.14], [2.47, 9.43, 4.83], [6.55, 3.04, 7.52], [7.18, 0.91, 3.5], [3.87, 6.46, 4.47], [4.05, 0.0, 0.08], [1.84, 10.49, 2.37], [9.07, 6.15, 6.86], [9.33, 1.43, 8.39], [10.46, 7.35, 10.37], [0.86, 4.59, 1.88], [7.74, 7.27, 1.19], [8.21, 3.93, 5.11], [6.04, 9.95, 1.65], [1.59, 1.15, 6.46], [4.49, 5.46, 7.14], [3.86, 3.08, 8.17], [1.47, 6.67, 6.19], [2.32, 3.88, 4.59], [5.5, 5.39, 2.01], [6.54, 10.05, 8.49], [5.48, 8.27, 6.12], [5.47, 3.72, 4.48], [8.08, 7.05, 4.24], [4.57, 1.15, 3.3], [4.09, 0.44, 7.5]], "O": [[4.74, 1.03, 1.49], [7.47, 8.95, 1.39], [3.02, 4.64, 7.8], [2.62, 1.83, 7.81], [3.4, 10.19, 8.97], [8.19, 6.34, 2.61], [2.3, 5.7, 4.94], [3.42, 5.72, 10.32], [9.87, 1.23, 10.08], [0.0, 3.04, 8.43], [4.78, 3.93, 1.41], [6.9, 7.95, 5.13], [1.79, 8.78, 3.05], [1.23, 8.37, 5.77], [1.14, 3.69, 3.34], [1.76, 3.64, 0.67], [6.69, 3.5, 5.85], [10.13, 8.89, 9.42], [8.15, 5.34, 8.07], [5.1, 1.94, 7.46], [5.83, 10.25, 3.4], [2.33, 7.05, 7.66], [7.81, 2.5, 8.61], [5.8, 0.34, 9.83], [5.47, 9.82, 7.08], [8.46, 5.67, 5.28], [9.26, 7.87, 7.04], [6.12, 6.55, 0.84], [8.57, 3.33, 3.51], [3.94, 8.12, 5.1], [0.28, 0.49, 7.55], [0.25, 0.66, 2.31], [0.85, 0.35, 5.0], [10.15, 8.24, 1.37], [6.44, 4.73, 3.32], [5.25, 7.01, 7.42], [8.67, 6.71, 10.33], [9.41, 3.05, 6.0], [2.88, 10.37, 6.35], [7.39, 4.12, 0.66], [5.48, 4.34, 8.2], [1.79, 7.76, 10.08], [3.85, 2.69, 9.87], [4.78, 5.26, 5.41], [4.61, 9.08, 0.95], [0.21, 5.5, 6.67], [1.25, 6.29, 2.17], [0.44, 5.77, 9.57], [7.43, 0.95, 1.7], [7.1, 8.44, 8.93], [5.98, 2.12, 3.81], [3.07, 0.28, 3.62], [8.25, 10.46, 7.96], [4.18, 6.31, 2.79], [3.81, 3.07, 4.23], [2.33, 0.21, 0.69], [9.65, 7.92, 4.09], [8.61, 0.52, 4.37], [9.76, 4.42, 1.43], [1.44, 2.9, 5.81]], "Y": [[9.7, 9.59, 5.55], [10.31, 2.02, 3.97], [1.47, 1.83, 9.87], [9.28, 10.3, 1.02], [1.63, 9.08, 8.26], [9.22, 4.35, 9.82], [3.14, 7.51, 1.26], [6.52, 6.32, 9.19], [6.15, 2.36, 0.39]]}}, "density": {"method": "The volume that VASP's r²SCAN+rVV10 gave after the learned potential's quench.", "known_error": "It was 4% from the measured density (root mean square) in 45 oxide glasses and dense films.", "g_per_cm3": 3.69}, "thermal_conductivity": {"method": "Calculated by the harmonic theory of Allen and Feldman, in r²SCAN+rVV10 without spin, by our plane-wave PAW DFT code. That relaxed the cell's atoms again at its volume, to 0.003 eV/Å, and found its force constants by perturbation theory, at 500 eV and Γ. They were interpolated to 4×4×4 wavevectors, with the long-ranged forces of the Born charges. A mode's diffusivity sums its couplings to the others by the heat flux, and we gave that sum's delta function a Gaussian's standard deviation of 1.4 meV, which is four spacings of the lower half of the modes. The modes have Bose–Einstein statistics, and the structure is frozen at every temperature. Anharmonicity, the long free paths of sound waves, any electrons' heat and a film's interfaces are left out.", "known_error": "It usually reads low, and it failed its check on films. For about 55 bulk oxide glasses at room temperature, it gave a median 0.8 of the measured value, and 0.65 to 1.1 for eight in ten. About a quarter of those were measured as diffusivities, which we multiplied by our own heat capacities. For 19 oxide and nitride films the median was 0.8 too, but that range was 0.5 to 1.6, and it predicted the changes between one laboratory's films no better than assuming none. In–Zn and In–Ga–Zn oxides read 0.45 to 0.75, and no oxide of Hf or Zr could be checked. Other temperatures are nearly unchecked, and the cold values can be much lower still, as Si₃N₄'s was at 100 K.", "at_300_k_w_per_m_k": 1.17, "along_x_y_and_z_at_300_k_w_per_m_k": [1.25, 1.14, 1.12], "by_temperature_w_per_m_k": {"100 K": 0.492, "150 K": 0.743, "200 K": 0.931, "250 K": 1.07, "300 K": 1.17, "400 K": 1.3, "500 K": 1.37, "600 K": 1.42}}, "dielectric_response": {"method": "Perturbation theory in r²SCAN+rVV10 by our DFT code, on a shifted 2×2×2 mesh, with the ions' part from the harmonic modes at Γ. One soft mode can dominate that part in a cell.", "known_error": "These weren't themselves checked against measurements. In 356 oxide cells both constants were a median 2% above those of a method in VASP, whose static constant erred by about 25% against measured oxides. That one was 1.6 to 1.8 times too high for five of nine films with much La or Zr, and only 0.4 to 0.6 of the four highest measured constants, those of Nb₂O₅, SrTa₂O₆, LaLuO₃ and a bismuth borate.", "electronic_dielectric_constant": 3.07, "static_dielectric_constant": 11.7, "mean_born_charges_e": {"Al": 2.74, "O": -1.96, "Y": 3.61}}, "run_times": ["r²SCAN+rVV10 relaxation, perturbation theory with a field and Allen–Feldman sums in our DFT code (100 atoms): 363 s on 16 vCPUs (AMD EPYC)."]}